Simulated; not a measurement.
{"formula": "LaMgGe2", "space_group": "Pnma", "property": "plasma frequency and Fermi velocity", "method": {"name": "r²SCAN", "program": "The DFT code and BoltzTraP2 26.3.1", "known_error": "In our tests on 28 metals, its plasma frequencies missed the measured ones by 13% in the median and were mostly too high, most of all in the magnets Fe and FeSn, at 1.7 and 2.6 times the measured."}, "notes": ["BoltzTraP2 interpolated the bands from 4860 irreducible k-points. The sums over the Fermi surface are at 300 K, without spin–orbit coupling. The plasma frequency is Drude's, unscreened. All electrons are taken to have one mean free path λ, which isn't calculated. Correlations that make electrons heavier are left out."], "caution": "The crystal's structure or ground state is in some doubt; see the notes after the results.", "values": {"plasma_frequency_eV": 2.72, "rms_fermi_velocity_1e5_m_per_s": 4.49, "resistivity_times_mean_free_path_1e-16_ohm_m2": 31.3, "lowest_plasma_frequency_eV": 1.98, "highest_plasma_frequency_eV": 3.76, "resistivity_times_mean_free_path_along_best_axis_1e-16_ohm_m2": 17.6, "resistivity_times_mean_free_path_along_worst_axis_1e-16_ohm_m2": 53.0}, "structure": {"cell": {"a": 8.245, "b": 4.014, "c": 11.073}, "sites": [["La", "4c", 0.1222, 0.25, 0.1413], ["Mg", "4c", 0.4933, 0.25, 0.8931], ["Ge", "4c", 0.1739, 0.25, 0.8101], ["Ge", "4c", 0.2423, 0.25, 0.4442]], "relaxed_in": "r²SCAN", "starting_structure": "a calculated one from the Alexandria database"}, "ground_state": {"method": "r²SCAN", "program": "dft", "energy_above_hull_meV_per_atom": 53, "magnetic_order": "none"}, "notes_on_the_results": {"notes": ["The plasma frequency is 3.76 eV along b, 2.01 along a and 1.98 along c, with a root mean square of 2.72. On their own k-mesh, these sums have 0.32 states per eV and atom at the Fermi level.", "The resistivity times λ is 17.6 × 10⁻¹⁶ Ω m² along b, 49.7 along a and 53.0 along c, with a harmonic mean of 31.3.", "The remaining notes are on the crystal's structure and ground state.", "Another structure of this formula, one built by analogy with a form of LaMgSi₂, in space group I4_1/amd, lies 44 meV per atom below the crystal."]}, "run_times": {"this_property": ["r²SCAN single point with band energies, 15 runs (16 atoms, 120 k-points): from 17 s (bands at 46 k-points) to 2.3 min (bands at 1,215 k-points) on 16 vCPUs, summing to 18 min.", "BoltzTraP2, band interpolation and Boltzmann transport, 5 runs (16 atoms): from 2 s (7 bands, 46 irreducible k-points) to 20 s (9 bands, 1,768 irreducible k-points) on 4 vCPUs (AMD EPYC), summing to 32 s.", "BoltzTraP2, band interpolation and Boltzmann transport (16 atoms, 9 bands, 4,860 irreducible k-points): 82 s on 32 vCPUs (AMD EPYC).", "Together these used 5.7 vCPU-hours."]}}